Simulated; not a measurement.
{"formula": "Li2U3O7(PO4)2", "space_group": "I4_1/amd", "property": "large polarons", "method": {"name": "r²SCAN, by Fröhlich's model and Feynman's solution of it, from the band masses, the Born charges and the vibrations at Γ", "program": "dft", "known_error": "In our tests on six simple semiconductors and halides, the electrons' coupling lay within 20% of the value that follows from measurements in five (listed by Devreese, arXiv:cond-mat/0004497) and was half of it in CuCl (whose measured phonon we took from memory), and holes, edges of d or f bands and compounds of Pb, Bi or Po weren't tested."}, "notes": ["Spin–orbit coupling is left out. Where an edge is made of the levels of U, other than s levels, it can change that carrier's mass severalfold, and the other values change with the mass.", "Masses are in electron masses, at the polar phonons' energy from each band edge, and α is the Fröhlich coupling. The model leaves out short-range forces, which can trap a carrier whatever its α.", "Here k is in the reciprocal vectors of the cell that is given.", "The remaining notes are on the crystal's structure and ground state.", "Where empty 5f levels set the gap, that in r²SCAN can be far narrower than a hybrid functional's, and we haven't tested it against measurement.", "With spin–orbit coupling a gap in r²SCAN is usually too narrow, so it needn't be nearer the real one than the gap without."], "caution": "Some of these results are doubtful; see the notes after them.", "values": {"electron_frohlich_coupling": null, "electron_polaron_binding_meV": null, "electron_polaron_mass_m_e": null, "hole_frohlich_coupling": 11.4, "hole_polaron_binding_meV": null, "hole_polaron_mass_m_e": null, "mean_longitudinal_polar_phonon_meV": 61}, "structure": {"origin_choice": 2, "cell": {"a": 7.146, "c": 25.244}, "sites": [["Li", "8e", 0, 0.25, 0.0605], ["U", "4a", 0, 0.75, 0.125], ["U", "8e", 0, 0.25, 0.2913], ["P", "8e", 0, 0.25, 0.1634], ["O", "4b", 0, 0.25, 0.375], ["O", "8e", 0, 0.25, 0.8049], ["O", "16h", 0, 0.0016, 0.7116], ["O", "16h", 0, 0.0788, 0.1266], ["O", "16h", 0, 0.0823, 0.5481]], "relaxed_in": "r²SCAN", "starting_structure": "a measured one from the Crystallography Open Database"}, "ground_state": {"method": "r²SCAN", "program": "dft", "energy_above_hull_meV_per_atom": 0, "magnetic_order": "none"}, "notes_on_the_results": {"notes": ["ε∞ is 3.14 and ε₀ is 8.07, and 1/ε∞ − 1/ε₀, as a mean over directions, is 0.195. The longitudinal polar modes that screen most lie between 32 and 135 meV. One mean stands for them only roughly.", "Electrons, at the zone-boundary point k = (0.5, 0.5, 0.5): by our interpolation, one of their bands is flat, or curves the other way, in some direction, so no mass is given, and the model isn't applied.", "Holes, at a point near k = (0.33, 0.33, 0): the conductivity mass is 18, and α uses ⟨√m⟩² = 14. Summed over the polar modes, α is 11.43, and with a mean phonon of 61 meV the length √(ħ/2mω) is 2.1 Å. The polaron is bound by 1020 meV, and its mass is 4000. The polaron's binding and mass count as no value, since so strongly coupled a carrier may well trap itself and hop, which a large polaron's model doesn't describe.", "Each band within 0.12 eV of an edge is calculated out to 0.4 Å⁻¹ from it, and interpolated smoothly between the calculated directions. The conductivity mass is from the carriers' mean squared speed in those bands, by Boltzmann's weights. Their kT is set to two fifths of the phonons' energy, so that a parabolic band's current would be carried at that energy.", "For the coupling and the range of masses, a band is taken as a parabola in each direction, which understates α and the polaron's mass where it flattens further out. Where it doesn't reach the phonons' energy, the parabola is fitted where it comes nearest to that, and is rough. In the coupling, a split-off band counts by its Boltzmann factor at 300 K, or is left out if it's over 0.04 eV away and flat in some direction. A polaron's mass is the conductivity mass times the factor that Feynman's whole solution gives for the ellipsoid that best fits its band.", "The remaining notes are on the crystal's structure and ground state.", "The ground state's band edges weren't searched for again with spin–orbit coupling, so its gap with that may be too wide."]}, "run_times": {"this_property": ["r²SCAN DFPT Γ-point phonons, permittivity and Born charges with their ground state (44 atoms, 32 k-points, 32-point k-mesh for the field's response in a reduced basis): 41 min on 32 vCPUs (Intel Xeon).", "r²SCAN single point with band energies, 4 runs (44 atoms, 25 k-points): from 12 s (bands at 4 k-points) to 58 s (bands at 92 k-points) on 16 vCPUs (Intel Xeon), summing to 2.0 min.", "r²SCAN single point with band energies (44 atoms, 25 k-points, bands at 1 k-point): 40 s on 4 vCPUs (Intel Xeon).", "Together these used 22 vCPU-hours."]}}